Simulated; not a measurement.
{"step": "SiH2* → SiH* + H*", "face": "PtSi(011)", "about": "Part of a network of reactions for the thermal atomic layer deposition of PtSi on itself. The slab was cut from the crystal at rev-vdW-DF2's lattice (a = 5.657, b = 3.626, c = 5.967 Å), and is 8.2 Å thick, with its lowest 50% of atoms held and Si outermost. In rev-vdW-DF2 it had the lowest surface energy of 37 endings of 9 low-index faces that aren't polar, each in its smallest cell, at chemical potentials midway between those of the film's equilibria with its two neighbouring solids. In rev-vdW-DF2's tests of this slab with Cl, CO and an adatom, a finer k-mesh than the energies' moved an energy of adsorption by up to 0.02 eV (1.4%), and more held layers by 0.11 eV (9.7%), where the percentages are of those energies' mean size.", "method": "Plane-wave PAW DFT in our DFT code. rev-vdW-DF2 made the structures and vibrations, from starts that learned potentials proposed, and r²SCAN+rVV10, optB88-vdW and RPBE are single points on those structures. optB88-vdW is close kin to rev-vdW-DF2, so their agreement shows little, and RPBE has no dispersion, so it binds large fragments too weakly. A star marks what is adsorbed. Each fragment is alone in its cell on a clean face, where a film that grows is crowded and rough. Energies are electronic, with no zero-point energy unless they say so. The slab is Pt48Si48, with its lowest 48 atoms held, in a cell of 1.58 nm² by 25 Å, with a dipole correction. Its k-mesh is 2×2 shifted for structures and 2×2 shifted for energies, which are extrapolated from a Gaussian smearing of 0.2 eV. Each energy had a search for lower electronic states. rev-vdW-DF2's also tested for a magnet, and the other methods have spin only where it found one. Wavenumbers are with the slab held still, so by the reduced mass the stretch of a bond to one of its atoms is too low, by up to about half where that atom is much the lighter. Reactants and products are each at their lowest found, and apart, from runs that aren't among those timed here. Atoms count as bonded within 1.22 times the sum of their covalent radii plus 0.1 Å, and hollows of different stacking aren't told apart.", "search": "The learned potential PET-MAD began 18 scans and 40 guesses with the bonds half made, and refined the lowest, which it also tried at 24 other places. Another learned potential climbed from 32 copies of the lowest tops. DFT tried 3 of the lowest paths, and a lower one may exist. Moves between sites and conformers are taken to be faster than the step. One calculator jumped between all these structures, which is the likely cause of any warning on its trajectory's energy.", "known_errors": ["Against 15 barriers of small molecules on Ru, Rh, Ir and NiAl, derived from measurements (three are those of functionals that match molecular beams, one of them RPBE), the mean absolute error was 0.41 eV (46% of the mean size) in rev-vdW-DF2, 0.50 (55%) in r²SCAN+rVV10, 0.35 (39%) in optB88-vdW and 0.16 (18%) in RPBE. On average rev-vdW-DF2 put the 7 from the gas 0.56 eV (77%) too low, the 5 splittings on the surface 0.29 eV (31%) too low and the 3 recombinations 0.28 eV (22%) too high. In rev-vdW-DF2, 29 differences between them of over 0.2 eV (0.87 on average) were 58% off, and 86% had the right sign. So rev-vdW-DF2 missed our pass mark (0.2 eV and 25%, with differences under 50% off and 85% right in sign). RPBE met it. Trends between faces are barely tested. No measured case had a halogen, a precursor or a large ligand, or was on Mo or a silicide.", "A random 162 steps were searched again on PET-MAD alone, about three times as hard and from another seed. In rev-vdW-DF2 its top was over 0.1 eV lower (about 14% of a typical barrier) in 24, and that much higher in 11. Only 10 of the lower ones were converged saddles that lead to the products, and those were at most 0.5 eV lower.", "As a test of the program alone, VASP made r²SCAN+rVV10 single points on the same structures for 1099 steps of smaller fragments without spin. Its barriers differed from our DFT code's by a mean 0.004 eV (0.6% of their mean size), and by at most 0.03."], "outcome": "The top is a saddle that was converged on DFT's forces, with a negative curvature along its mode. DFT relaxations from its two sides gave the structures before and after it. Those could stop at 0.05 eV/Å, so either may be a shelf and no true minimum.", "top_above_the_reactants_eV": {"rev-vdW-DF2": 0.61, "r²SCAN+rVV10": 0.65, "optB88-vdW": 0.68, "RPBE": 0.62, "range": "0.07 eV, 11% of their mean size (0.07 eV without RPBE)"}, "reaction_energy_eV": {"rev-vdW-DF2": -0.39, "r²SCAN+rVV10": -0.42, "optB88-vdW": -0.35, "RPBE": -0.4, "range": "0.07 eV, 18% of their mean size (0.07 eV without RPBE)", "signs": "agree"}, "rates": {"about": "By transition-state theory, at kT/h over the highest in free energy of the top and the two sides, with no tunnelling, diffusion or count of equivalent paths. Where two fragments meet, a constant is per site, and is to be multiplied by both coverages. The adsorbate's atoms vibrate harmonically on a rigid slab, with imaginary modes and those under 50 cm⁻¹ raised to that, which understates the entropy of what is loosely bound.", "°C": [200, 300, 400], "forward": {"rev-vdW-DF2_zero_point_change_to_the_top_eV": -0.1, "rev-vdW-DF2_prefactor_over_the_top_at_300_°C_per_s": "6.6e+12", "log10_rate_constant_per_s": {"rev-vdW-DF2": [7.3, 8.3, 9.0], "r²SCAN+rVV10": [6.9, 7.9, 8.7], "optB88-vdW": [6.6, 7.7, 8.5], "RPBE": [7.3, 8.3, 9.0], "range": [0.7, 0.6, 0.5], "range_without_RPBE": [0.7, 0.6, 0.5]}}, "backward": {"rev-vdW-DF2_zero_point_change_to_the_top_eV": -0.08, "rev-vdW-DF2_prefactor_over_the_top_at_300_°C_per_s": "1.0e+13", "log10_rate_constant_per_s": {"rev-vdW-DF2": [3.2, 5.0, 6.2], "r²SCAN+rVV10": [2.4, 4.3, 5.7], "optB88-vdW": [2.9, 4.7, 6.0], "RPBE": [3.1, 4.8, 6.1], "range": [0.8, 0.7, 0.5], "range_without_RPBE": [0.8, 0.7, 0.5]}}}, "in_rev-vdW-DF2": {"apart": {"SiH2*": "Si to 1 Pt and 1 Si", "H*": "H to 1 Si", "SiH*": "Si to 2 Pt and 1 Si"}, "along_the_path": {"before": {"eV_against_the_top_on_the_structures_mesh": -0.32, "parting_Si1–H2_Å": 1.5, "bonded": "Si to 1 Pt and 1 Si"}, "top": {"eV_against_the_top_on_the_structures_mesh": 0.0, "parting_Si1–H2_Å": 1.89, "bonded": "Si to 2 Pt and 2 Si; H to 1 Si"}, "after": {"eV_against_the_top_on_the_structures_mesh": -0.62, "parting_Si1–H2_Å": 3.41, "bonded": "Si to 2 Pt and 1 Si; H to 1 Si"}}, "at_the_top": {"bonds_to_the_slab_Å": {"Si1–Si(s)": [2.32, 2.93], "Si1–Pt(s)": [2.37, 2.9], "H2–Si(s)": [1.68]}, "own_bonds_Å": {"Si1–H2": 1.89, "Si1–H3": 1.5}, "bader_charge_e": 0.08, "bader_charges_e": {"Si1": 1.21, "H2": -0.53, "H3": -0.6}, "work_function_eV": {"clean": 5.07, "with_it": 4.87}, "d_band_centre_of_the_bonded_atoms_when_clean_eV": -3.4, "largest_move_of_a_slab_atom_Å": 0.26, "wavenumbers_cm-1": "478i 168 240 321 422 468 690 1294 2079", "structure_Å": "Si1 0.00 0.00 0.99; H2 -0.45 -1.79 1.38; H3 -0.79 0.86 1.94; Pt(s) -0.43 -0.46 -1.29; Pt(s) 1.10 1.92 -0.88; Si(s) -0.53 -2.69 -0.04; Si(s) 2.12 -0.33 0.11"}}, "run_times": ["a search for a fragment's poses with the learned potential PET-MAD (99 atoms): 85 s on 16 vCPUs (AMD EPYC).", "a search for a step's saddles with the learned potential PET-MAD (99 atoms): 702 s on 16 vCPUs (AMD EPYC).", "rev-vdW-DF2 search for a saddle and its ends in our DFT code, with the learned potential PET-MAD choosing the steps (99 atoms): 2,701 s on 16 vCPUs (Intel Xeon).", "rev-vdW-DF2 relaxation of a slab in our DFT code (96 atoms): 43 s on 16 vCPUs (AMD EPYC).", "rev-vdW-DF2 single point on a slab in our DFT code, with a search for lower electronic states, 3 runs (96 to 99 atoms): 25 to 381 s each on 16 vCPUs (AMD EPYC, Intel Xeon).", "r²SCAN+rVV10 single point on a slab in our DFT code, with a search for lower electronic states, 2 runs (96 to 99 atoms): 137 to 190 s each on 16 vCPUs (AMD EPYC).", "optB88-vdW single point on a slab in our DFT code, with a search for lower electronic states, 2 runs (96 to 99 atoms): 42 to 69 s each on 16 vCPUs (AMD EPYC, Intel Xeon).", "RPBE single point on a slab in our DFT code, with a search for lower electronic states, 2 runs (96 to 99 atoms): 25 to 34 s each on 16 vCPUs (AMD EPYC).", "searches for saddles and their ends with a learned potential, and not DFT (99 atoms): 16 s on one shared H100.", "rev-vdW-DF2 force constants of an adsorbate by finite differences in our DFT code (99 atoms): 399 s on 16 vCPUs (AMD EPYC)."]}